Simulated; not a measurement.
{"material": "amorphous Co₈₄Nb₁₆", "nominal_atomic_percent": {"Co": 84.0, "Nb": 16.0}, "how_its_cells_were_made": "The learned potential PET-OMat-S 1.0 cooled 4 melts of about 100 atoms (starting temperature 1800 to 2000 K) at 15 to 140 K/ps, with its pressure corrected to DFT's, to 45% of their starting temperature, and then to 300 K in a few ps. VASP, in r²SCAN at one k-point, with collinear spin from a ferromagnetic start, then relaxed each glass's atoms and volume at 0 K. So fast a quench leaves more disorder than a real glass has, and the composition may really crystallise or unmix.", "cell": "Number 1 of 4. One cell's values scatter about the glass's.", "atoms_in_the_cell": {"Co": 84, "Nb": 16}, "structure": {"method": "A learned potential's quench, relaxed in r²SCAN by VASP.", "cubic_cell_side_angstrom": 10.63, "positions_angstrom": {"Co": [[7.2, 4.58, 7.61], [3.55, 8.42, 0.94], [10.17, 0.98, 3.52], [9.16, 4.29, 0.58], [5.89, 8.29, 0.3], [1.11, 6.03, 3.17], [10.27, 0.5, 7.82], [2.8, 8.69, 7.13], [2.1, 1.44, 6.61], [1.18, 1.22, 1.79], [10.19, 7.8, 3.26], [1.14, 6.47, 7.24], [2.51, 10.06, 5.24], [7.14, 10.11, 1.28], [5.74, 7.57, 4.11], [5.44, 8.7, 7.28], [3.24, 10.53, 2.77], [1.12, 7.92, 1.41], [2.98, 6.11, 1.42], [8.12, 4.78, 5.22], [9.36, 1.78, 1.13], [1.25, 7.98, 5.23], [6.94, 1.72, 0.43], [2.16, 5.71, 5.18], [6.64, 1.55, 8.72], [3.44, 1.97, 1.55], [2.6, 1.54, 9.98], [7.13, 8.76, 5.72], [10.49, 2.2, 6.16], [3.77, 5.01, 6.73], [8.42, 9.32, 3.64], [4.15, 8.79, 9.29], [0.88, 2.44, 8.49], [9.7, 4.48, 6.98], [6.3, 0.31, 6.5], [4.07, 6.86, 7.98], [1.91, 10.02, 0.54], [9.06, 2.83, 4.35], [8.12, 8.52, 10.28], [4.88, 3.29, 3.26], [6.71, 2.06, 4.62], [8.59, 0.33, 5.37], [9.51, 7.03, 0.65], [8.57, 6.72, 6.9], [9.92, 7.18, 8.68], [3.19, 2.99, 8.11], [6.9, 3.88, 10.03], [0.28, 4.77, 8.99], [0.73, 3.0, 0.23], [0.45, 4.01, 4.72], [6.22, 6.49, 6.34], [4.65, 9.41, 5.19], [10.43, 9.2, 9.71], [6.37, 9.94, 9.17], [4.49, 6.41, 10.25], [1.46, 4.07, 6.9], [1.01, 9.76, 3.27], [0.26, 10.48, 5.54], [5.06, 4.61, 8.7], [8.63, 5.42, 9.24], [7.61, 7.78, 2.11], [7.22, 5.91, 0.69], [2.93, 3.88, 10.56], [8.01, 0.95, 2.86], [4.81, 2.45, 9.78], [6.53, 5.52, 3.2], [10.28, 6.17, 5.26], [3.92, 7.19, 5.65], [2.55, 5.26, 8.87], [1.81, 10.32, 8.68], [8.01, 7.01, 4.48], [9.56, 8.53, 5.52], [10.53, 3.35, 2.47], [5.24, 9.22, 2.5], [3.04, 3.38, 5.22], [0.24, 0.82, 10.17], [5.17, 6.86, 1.93], [6.42, 10.37, 4.09], [0.43, 8.83, 7.37], [8.54, 0.28, 9.9], [5.59, 1.24, 2.38], [1.7, 1.59, 4.14], [5.23, 2.62, 7.03], [4.03, 5.59, 3.69]], "Nb": [[5.7, 4.29, 5.29], [2.96, 7.97, 3.34], [7.92, 2.33, 6.72], [7.45, 3.35, 2.37], [4.3, 1.32, 4.79], [4.15, 0.32, 7.83], [2.39, 3.82, 2.77], [9.06, 2.72, 9.26], [9.78, 9.73, 1.44], [6.64, 6.99, 8.82], [8.41, 9.44, 7.77], [0.78, 5.46, 0.68], [5.03, 4.29, 1.12], [4.63, 0.08, 0.32], [1.9, 7.65, 9.56], [9.18, 5.5, 2.83]]}}, "density": {"method": "The volume that VASP's r²SCAN gave after the learned potential's quench.", "known_error": "Against 31 measured amorphous metals it was 3% high on average, and its root-mean-square error in a change was 9%.", "g_per_cm3": 8.9}}